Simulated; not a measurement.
{"formula": "In2Sn3Cl8", "space_group": "C2/m", "property": "orbital make-up of the electronic states", "method": {"name": "r²SCAN+rVV10, with Löwdin's projections of the states", "program": "our DFT code", "known_error": "In our tests on 61 crystals, our DFT code and VASP agreed within 0.05 eV on a centre and 1 point on a share nine times in ten, but another choice of orbitals often changes a share by 10 to 60% of itself, and typically moves a centre by 0.1 eV, or by 0.3 for an early metal's d and 0.7 for a metal's p."}, "notes": ["Our DFT code projects the states on free atoms' orbitals, made orthogonal by Löwdin's method, and our own script averages over energy, so counts and shares are approximate.", "A shell's centre is the mean energy of the middle 80% of its filled states, over all its element's atoms, and its marks are the means around their 10% and 90% points. Its count includes its share of the bonds, so a formally empty shell has one too.", "Energies are from the valence-band top, and states are counted down to −17 eV. A shell may have gaps between its marks, so its centre is a mean and needn't be a level. Weight in a distant band can pull a mark far out, and the centre too.", "The shares of the highest filled and the lowest empty state are means over any states that are degenerate with them. Those within 0.3 eV can differ, since a flatter band nearby can outweigh that state.", "The rest of the states lies in shells that aren't named, such as most elements' outer s, or in no orbital, as between the atoms.", "These states are calculated without spin–orbit coupling, which would split In 5p and Sn 5p.", "The remaining notes are on the crystal's structure and ground state.", "The gap of a halide in r²SCAN+rVV10 is typically 25 to 35% too narrow, by our tests."], "caution": "The crystal's structure or ground state is in some doubt; see the notes after the results.", "values": {"filled_shells": {"In 5s": {"electrons_per_atom": 1.9, "centre_eV": -2.37, "lower_mark_eV": -4.9, "upper_mark_eV": -0.4}, "In 5p": {"electrons_per_atom": 0.7, "centre_eV": null, "lower_mark_eV": null, "upper_mark_eV": -1.6}, "Sn 5s": {"electrons_per_atom": 1.9, "centre_eV": -5.06, "lower_mark_eV": -8.1, "upper_mark_eV": -0.6}, "Sn 5p": {"electrons_per_atom": 1.4, "centre_eV": null, "lower_mark_eV": null, "upper_mark_eV": -2.4}, "Cl 3p": {"electrons_per_atom": 5.4, "centre_eV": -3.08, "lower_mark_eV": -4.9, "upper_mark_eV": -1.5}}, "shares_within_0.3_eV_of_the_valence_band_top_percent": {"Cl 3p": 53, "In 5s": 24, "Sn 5s": 20, "Sn 5p": 1, "In 5p": 1, "the rest": 1}, "shares_within_0.3_eV_of_the_conduction_band_bottom_percent": {"Sn 5p": 52, "In 5p": 23, "Cl 3p": 10, "Sn 5s": 3, "In 5s": 1, "the rest": 11}, "shares_of_the_highest_filled_state_percent": {"Cl 3p": 53, "In 5s": 25, "Sn 5s": 21, "Sn 5p": 1, "the rest": 1}, "shares_of_the_lowest_empty_state_percent": {"Sn 5p": 51, "In 5p": 27, "Cl 3p": 6, "the rest": 15}}, "structure": {"cell": {"a": 15.146, "b": 7.486, "c": 7.628, "beta": 110.54}, "sites": [["In", "4i", 0.2694, 0, 0.813], ["Sn", "2a", 0, 0, 0], ["Sn", "4h", 0, 0.2343, 0.5], ["Cl", "4i", 0.1349, 0, 0.3623], ["Cl", "4i", 0.3958, 0, 0.5491], ["Cl", "8j", 0.1101, 0.2538, 0.8826]], "relaxed_in": "r²SCAN+rVV10", "starting_structure": "a calculated one from the Alexandria database"}, "ground_state": {"method": "r²SCAN+rVV10", "program": "our DFT code", "energy_above_hull_meV_per_atom": 108, "magnetic_order": "none"}, "notes_on_the_results": {"notes": ["Part of In 5p lies far down, among the s bands, which pull its lower mark down to −15.4 eV, and can pull its centre too, which comes out at −5.50 eV, so neither is given as a value.", "Part of Sn 5p lies far down, among the s bands, which pull its lower mark down to −15.4 eV, and can pull its centre too, which comes out at −5.37 eV, so neither is given as a value.", "The remaining notes are on the crystal's structure and ground state.", "The crystal's relaxation moved far from the starting structure."]}, "run_times": {"this_property": ["Our DFT code, r²SCAN+rVV10 single point with density of states (13 atoms, 4×4×4 k-mesh, 648-point k-mesh for the density of states): 56 s on 16 vCPUs (Intel Xeon)."]}}